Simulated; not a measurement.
{"formula": "Ba4In2Te2S5", "space_group": "P4/mbm", "property": "infrared spectrum", "method": {"name": "r²SCAN+rVV10, from the harmonic vibrations at Γ and the Born charges, with the response to a field in r²SCAN", "program": "dft", "known_error": "In our tests of r²SCAN on 200 measured infrared and Raman lines of 41 crystals, half of the frequencies were within 1.6% and nine in ten within 7%, soft ones worst, but no intensity was compared with a measurement."}, "notes": ["By symmetry, the optical modes are 6A1g + 3B1g + 5B2g + 9Eg, seen in Raman spectra alone; 6A2u + 12Eu, seen in infrared spectra alone; and 3A1u + 4A2g + 5B1u + B2u, seen in neither.", "Only a few kinds of bond are examined in naming a mode's motion, so it may also stretch others.", "The lines are at their harmonic, transverse frequencies. Stability away from Γ wasn't calculated. Intensities are areas, averaged over directions and for a mole of the formula as it's written. A relative one has the largest as 100, and is null where symmetry forbids the line. Brackets give the direction of the field that is absorbed. Only the main shares of the kinetic energy are given.", "The values leave out spin–orbit coupling.", "The remaining notes are on the crystal's structure and ground state.", "The gap in r²SCAN+rVV10 is typically 20 to 30% too narrow, by our tests.", "With spin–orbit coupling a gap in r²SCAN+rVV10 is usually too narrow, so it needn't be nearer the real one than the gap without."], "values": {"infrared_active_lines": 18, "strongest_line_cm-1": 128, "its_intensity_km_per_mol": 756, "total_intensity_km_per_mol": 4300, "highest_polar_longitudinal_frequency_cm-1": 359, "lines": [{"frequency_cm-1": 50, "symmetry": "Eu (⊥ c)", "relative_intensity": 0, "raman_active": false, "kinetic_energy": "Ba 37%, In 33%, Te 25%"}, {"frequency_cm-1": 52, "symmetry": "Eg", "relative_intensity": null, "raman_active": true, "kinetic_energy": "Ba 49%, In 26%, Te 18%"}, {"frequency_cm-1": 55, "symmetry": "Eg", "relative_intensity": null, "raman_active": true, "kinetic_energy": "In 43%, Te 28%, Ba 23%"}, {"frequency_cm-1": 59, "symmetry": "B1g", "relative_intensity": null, "raman_active": true, "kinetic_energy": "Te 99%"}, {"frequency_cm-1": 65, "symmetry": "Eg", "relative_intensity": null, "raman_active": true, "kinetic_energy": "Ba 92%"}, {"frequency_cm-1": 67, "symmetry": "B1u", "relative_intensity": null, "raman_active": false, "kinetic_energy": "Te 59%, In 35%"}, {"frequency_cm-1": 67, "symmetry": "A1u", "relative_intensity": null, "raman_active": false, "kinetic_energy": "Ba 96%"}, {"frequency_cm-1": 68, "symmetry": "Eu (⊥ c)", "relative_intensity": 5, "raman_active": false, "kinetic_energy": "Te 70%, Ba 16%"}, {"frequency_cm-1": 71, "symmetry": "A2u (∥ c)", "relative_intensity": 7, "raman_active": false, "kinetic_energy": "Ba 62%, Te 19%, In 16%"}, {"frequency_cm-1": 71, "symmetry": "A2g", "relative_intensity": null, "raman_active": false, "kinetic_energy": "Te 65%, Ba 33%"}, {"frequency_cm-1": 73, "symmetry": "Eu (⊥ c)", "relative_intensity": 0, "raman_active": false, "kinetic_energy": "Ba 93%"}, {"frequency_cm-1": 75, "symmetry": "Eu (⊥ c)", "relative_intensity": 8, "raman_active": false, "kinetic_energy": "Ba 70%, Te 17%"}, {"frequency_cm-1": 78, "symmetry": "A2g", "relative_intensity": null, "raman_active": false, "kinetic_energy": "Ba 66%, Te 34%"}, {"frequency_cm-1": 79, "symmetry": "Eg", "relative_intensity": null, "raman_active": true, "kinetic_energy": "Ba 70%, In 18%"}, {"frequency_cm-1": 79, "symmetry": "B1g", "relative_intensity": null, "raman_active": true, "kinetic_energy": "Ba 100%"}, {"frequency_cm-1": 84, "symmetry": "B1u", "relative_intensity": null, "raman_active": false, "kinetic_energy": "Ba 97%"}, {"frequency_cm-1": 87, "symmetry": "B2g", "relative_intensity": null, "raman_active": true, "kinetic_energy": "In 42%, Te 36%"}, {"frequency_cm-1": 88, "symmetry": "Eu (⊥ c)", "relative_intensity": 0, "raman_active": false, "kinetic_energy": "Ba 60%, In 20%"}, {"frequency_cm-1": 88, "symmetry": "A1g", "relative_intensity": null, "raman_active": true, "kinetic_energy": "Ba 96%"}, {"frequency_cm-1": 95, "symmetry": "A1g", "relative_intensity": null, "raman_active": true, "kinetic_energy": "Te 34%, Ba 32%, In 30%"}, {"frequency_cm-1": 102, "symmetry": "A2u (∥ c)", "relative_intensity": 11, "raman_active": false, "kinetic_energy": "Ba 70%, Te 29%"}, {"frequency_cm-1": 108, "symmetry": "Eg", "relative_intensity": null, "raman_active": true, "kinetic_energy": "Ba 53%, In 25%, S 22%"}, {"frequency_cm-1": 109, "symmetry": "A1g", "relative_intensity": null, "raman_active": true, "kinetic_energy": "Ba 66%, Te 23%"}, {"frequency_cm-1": 109, "symmetry": "Eu (⊥ c)", "relative_intensity": 11, "raman_active": false, "kinetic_energy": "Ba 49%, S 27%, In 22%"}, {"frequency_cm-1": 120, "symmetry": "A2g", "relative_intensity": null, "raman_active": false, "kinetic_energy": "Ba 100%"}, {"frequency_cm-1": 125, "symmetry": "B2g", "relative_intensity": null, "raman_active": true, "kinetic_energy": "Ba 83%, Te 16%"}, {"frequency_cm-1": 127, "symmetry": "Eg", "relative_intensity": null, "raman_active": true, "kinetic_energy": "S 67%, In 23%", "motion": "turns InS₂ groups"}, {"frequency_cm-1": 128, "symmetry": "Eu (⊥ c)", "relative_intensity": 100, "raman_active": false, "kinetic_energy": "S 70%, In 17%", "motion": "turns InS₂ groups"}, {"frequency_cm-1": 141, "symmetry": "B2u", "relative_intensity": null, "raman_active": false, "kinetic_energy": "S 100%", "motion": "turns InS₂ groups"}, {"frequency_cm-1": 142, "symmetry": "Eg", "relative_intensity": null, "raman_active": true, "kinetic_energy": "In 44%, Te 33%, S 23%", "motion": "turns InS₂ groups"}, {"frequency_cm-1": 142, "symmetry": "A1u", "relative_intensity": null, "raman_active": false, "kinetic_energy": "S 100%", "motion": "turns InS₂ groups"}, {"frequency_cm-1": 145, "symmetry": "B1u", "relative_intensity": null, "raman_active": false, "kinetic_energy": "In 44%, Te 35%, S 21%", "motion": "shifts InS₂ groups"}, {"frequency_cm-1": 145, "symmetry": "B1g", "relative_intensity": null, "raman_active": true, "kinetic_energy": "S 99%", "motion": "turns InS₂ groups"}, {"frequency_cm-1": 148, "symmetry": "Eu (⊥ c)", "relative_intensity": 68, "raman_active": false, "kinetic_energy": "S 79%"}, {"frequency_cm-1": 154, "symmetry": "Eg", "relative_intensity": null, "raman_active": true, "kinetic_energy": "S 81%"}, {"frequency_cm-1": 157, "symmetry": "A2u (∥ c)", "relative_intensity": 60, "raman_active": false, "kinetic_energy": "In 42%, S 41%", "motion": "bends InS₂ groups"}, {"frequency_cm-1": 161, "symmetry": "A2u (∥ c)", "relative_intensity": 18, "raman_active": false, "kinetic_energy": "S 58%, Te 20%"}, {"frequency_cm-1": 164, "symmetry": "A1g", "relative_intensity": null, "raman_active": true, "kinetic_energy": "In 38%, Te 37%, S 25%", "motion": "shifts InS₂ groups"}, {"frequency_cm-1": 165, "symmetry": "B1u", "relative_intensity": null, "raman_active": false, "kinetic_energy": "S 83%", "motion": "bends InS₂ groups"}, {"frequency_cm-1": 167, "symmetry": "B2g", "relative_intensity": null, "raman_active": true, "kinetic_energy": "S 78%, Te 19%"}, {"frequency_cm-1": 168, "symmetry": "A2g", "relative_intensity": null, "raman_active": false, "kinetic_energy": "S 98%", "motion": "turns InS₂ groups"}, {"frequency_cm-1": 177, "symmetry": "B2g", "relative_intensity": null, "raman_active": true, "kinetic_energy": "In 46%, Te 29%, S 20%", "motion": "stretches In–Te"}, {"frequency_cm-1": 182, "symmetry": "Eu (⊥ c)", "relative_intensity": 21, "raman_active": false, "kinetic_energy": "In 49%, Te 37%", "motion": "stretches In–Te"}, {"frequency_cm-1": 190, "symmetry": "A1g", "relative_intensity": null, "raman_active": true, "kinetic_energy": "S 78%", "motion": "bends InS₂ groups"}, {"frequency_cm-1": 194, "symmetry": "Eu (⊥ c)", "relative_intensity": 49, "raman_active": false, "kinetic_energy": "S 93%"}, {"frequency_cm-1": 211, "symmetry": "A2u (∥ c)", "relative_intensity": 63, "raman_active": false, "kinetic_energy": "S 93%"}, {"frequency_cm-1": 215, "symmetry": "Eu (⊥ c)", "relative_intensity": 0, "raman_active": false, "kinetic_energy": "S 98%"}, {"frequency_cm-1": 221, "symmetry": "A1u", "relative_intensity": null, "raman_active": false, "kinetic_energy": "S 97%"}, {"frequency_cm-1": 319, "symmetry": "Eg", "relative_intensity": null, "raman_active": true, "kinetic_energy": "S 86%", "motion": "stretches In–S antisymmetrically"}, {"frequency_cm-1": 330, "symmetry": "Eu (⊥ c)", "relative_intensity": 74, "raman_active": false, "kinetic_energy": "S 86%", "motion": "stretches In–S antisymmetrically"}, {"frequency_cm-1": 336, "symmetry": "B1u", "relative_intensity": null, "raman_active": false, "kinetic_energy": "S 91%", "motion": "stretches In–S symmetrically"}, {"frequency_cm-1": 336, "symmetry": "A2u (∥ c)", "relative_intensity": 75, "raman_active": false, "kinetic_energy": "S 91%", "motion": "stretches In–S symmetrically"}, {"frequency_cm-1": 348, "symmetry": "B2g", "relative_intensity": null, "raman_active": true, "kinetic_energy": "S 90%", "motion": "stretches In–S symmetrically"}, {"frequency_cm-1": 357, "symmetry": "A1g", "relative_intensity": null, "raman_active": true, "kinetic_energy": "S 87%", "motion": "stretches In–S symmetrically"}]}, "structure": {"cell": {"a": 8.37, "c": 11.042}, "sites": [["Ba", "4e", 0, 0, 0.2815], ["Ba", "4g", 0.1576, 0.6576, 0], ["In", "4f", 0, 0.5, 0.3396], ["Te", "4h", 0.185, 0.685, 0.5], ["S", "2a", 0, 0, 0], ["S", "8k", 0.3433, 0.8433, 0.1952]], "relaxed_in": "r²SCAN+rVV10", "starting_structure": "a calculated one from the Materials Project"}, "ground_state": {"method": "r²SCAN+rVV10", "program": "dft", "energy_above_hull_meV_per_atom": 0, "magnetic_order": "none"}, "notes_on_the_results": {"notes": ["The Born charges, as means over directions and each element's atoms, are 2.79 for Ba, 2.62 for In, −1.73 for Te and −2.58 for S. A line's dipole needn't follow from the mean Born charges, since their principal values run from 2.01 to 3.12 for In and from −3.17 to −2.11 for S."]}, "run_times": {"this_property": ["r²SCAN+rVV10 finite-difference Γ-point phonons with their ground state (26 atoms, 36 k-points): 4.3 min on 16 vCPUs (AMD EPYC).", "r²SCAN DFPT permittivity and Born charges with their ground state (26 atoms, 36 k-points, further k-points of its own for the field's response): 39 s on 16 vCPUs (AMD EPYC).", "Together these used 80 vCPU-minutes."]}}